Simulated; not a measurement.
{"formula": "MgZnS2", "space_group": "P-4m2", "property": "point defect", "of": {"defect": "Zn on Mg's site"}, "method": {"name": "HSE06 supercell at one k-point, with the atoms held where r²SCAN left them after a search in PBEsol, and corrected for its size", "program": "VASP 6.6.1, with our DFT code for the band gap and the permittivities, and pydefect 0.10.1 for the correction", "known_error": "This sort of defect wasn't checked systematically, but donors' levels deeper than 0.1 eV were 0.3 eV from measured ones on average, and anion vacancies' 0.5 eV."}, "notes": ["Charges from +2 to −2 were calculated, in a supercell of 48 atoms whose images lie 10.3 Å apart. There, at one mean-value k-point, away from Γ, VASP relaxed 16 defect structures with PBEsol, and then, with r²SCAN, the best at each charge that the defect held. A relaxation stops, often at its first step in the second functional, once it is predicted to gain under 4 meV more in the first or 8 meV in the second, and that gain is counted. One that runs out of steps may have up to 50 meV left. The size correction (after Kumagai and Oba) uses a static permittivity of 7.2 to 7.5 by axis.", "An electron that might trap itself beside it wasn't sought. Only the nearest neighbours are listed, so longer bonds may be left out.", "The remaining notes are on the crystal's structure and ground state.", "The gap in r²SCAN is typically 20 to 30% too narrow, by our tests."], "caution": "Some of these results are doubtful; see the notes after them.", "values": {"host_band_gap_eV": 3.81, "stable_charges": [0], "transition_levels": []}, "structure": {"cell": {"a": 3.901, "c": 5.545}, "sites": [["Mg", "1a", 0, 0, 0], ["Zn", "1c", 0.5, 0.5, 0.5], ["S", "2g", 0, 0.5, 0.2626]], "relaxed_in": "r²SCAN", "starting_structure": "a calculated one from the Materials Project"}, "ground_state": {"method": "r²SCAN", "program": "our DFT code", "energy_above_hull_meV_per_atom": 31, "magnetic_order": "none"}, "notes_on_the_results": {"notes": ["VASP then ran HSE06 on two of the defect's structures and on the perfect cell, with the atoms held. Those are the states that were stable in r²SCAN or might become so, and the hybrid hasn't tested any other charge. The valence-band top is the perfect cell's highest level, moved by r²SCAN's step from its k-point to the true top, and the gap of 3.8 eV is HSE06's by our DFT code.", "The defect is neutral at every Fermi level, with no level found in the gap. No positive state was found to be stable in the gap (though the crossing (+2/0) lies only 0.16 eV inside the valence band). No negative state was found to be stable in the gap.", "Counting from the valence-band top, the study from r²SCAN's energies, in the same gap, has no level in the gap.", "At a charge of 0, it has 4 S at 2.36 Å, where Mg had 4 S at 2.43 Å.", "HSE06 often makes so wide a gap too narrow, by a few tenths of an eV or, in the widest, by over 2 eV, so levels may lie further from one edge or both than is given, and one just inside the true gap may be missed."]}, "run_times": {"this_property": ["Our DFT code, r²SCAN single point (4 atoms, 96 k-points): 4 s on 4 vCPUs (AMD EPYC).", "Our DFT code, HSE06 single point (4 atoms, 64 k-points): 4 s on 16 vCPUs (AMD EPYC).", "Our DFT code, r²SCAN single point with band energies (4 atoms, 216 k-points, bands at 4 k-points): 5 s on 4 vCPUs (Intel Xeon 6975P-C).", "Our DFT code, r²SCAN DFPT Γ-point phonons, permittivity and Born charges with their ground state (4 atoms, 96 k-points, further k-points of its own for the field's response): 24 s on 4 vCPUs (Intel Xeon 6975P-C).", "pydefect, finite-size charge corrections, 19 runs: 2 to 3 s each on 4 vCPUs, summing to 46 s.", "Its runs, timed or not, include those on the perfect crystal, and the semilocal search for the defect's structures."]}}